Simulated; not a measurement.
{"formula": "Ba2CdUO6", "space_group": "Fm-3m", "property": "elastic stiffness", "method": {"name": "r²SCAN, from the stresses under strains of about 1% with the atoms relaxed, at 0 K", "program": "dft", "known_error": "In our tests of r²SCAN on semiconductors and insulators without moments, the bulk modulus was typically 6% from the measured one (167 crystals), and the shear modulus 4%, mostly too high (57)."}, "notes": ["The constants are the independent ones, in Voigt's notation.", "The first three moduli are a polycrystal's, as Hill's means of Reuss's and Voigt's bounds, and they give the sound speeds and the Debye temperature. The hydrostatic bulk modulus is a single crystal's, in the limit of zero pressure. The minimum conductivity is Cahill's estimate of what vibrations alone would carry in the same solid fully disordered, at high temperature, and isn't the crystal's.", "An elastically stable crystal can still have unstable vibrations.", "The values leave out spin–orbit coupling.", "The remaining notes are on the crystal's structure and ground state.", "A real form can lie above another if it is made at high pressure or temperature. DFT can also misrank two forms, as r²SCAN puts rutile above anatase, and hcp Co above bcc.", "Where empty 5f levels set the gap, that in r²SCAN can be far narrower than a hybrid functional's, and we haven't tested it against measurement.", "With spin–orbit coupling a gap in r²SCAN is usually too narrow, so it needn't be nearer the real one than the gap without."], "caution": "The crystal's structure or ground state is in some doubt; see the notes after the results.", "values": {"bulk_modulus_GPa": 115, "shear_modulus_GPa": 49.4, "young_modulus_GPa": 129, "poisson_ratio": 0.31, "elastically_stable": true, "elastic_constants_GPa": {"C11": 188, "C12": 78.0, "C44": 45.9}, "density_g_per_cm3": 7.4, "hydrostatic_bulk_modulus_GPa": 115, "bulk_modulus_bounds_GPa": [115, 115], "shear_modulus_bounds_GPa": [49.2, 49.5], "universal_anisotropy_index": 0.03, "bulk_over_shear_modulus": 2.32, "young_moduli_along_x_y_z_GPa": [142, 142, 142], "linear_compressibilities_along_x_y_z_per_TPa": [2.91, 2.91, 2.91], "longitudinal_sound_speed_km_per_s": 4.94, "transverse_sound_speed_km_per_s": 2.58, "mean_sound_speed_km_per_s": 2.89, "debye_temperature_K": 340, "minimum_lattice_thermal_conductivity_W_per_m_K": 0.88}, "structure": {"cell": {"a": 8.651}, "sites": [["Ba", "8c", 0.25, 0.25, 0.25], ["Cd", "4a", 0, 0, 0], ["U", "4b", 0.5, 0.5, 0.5], ["O", "24e", 0.2606, 0, 0]], "relaxed_in": "r²SCAN", "starting_structure": "a calculated one from the Materials Project"}, "ground_state": {"method": "r²SCAN", "program": "dft", "energy_above_hull_meV_per_atom": 20, "magnetic_order": "none"}, "notes_on_the_results": {"notes": ["The remaining notes are on the crystal's structure and ground state.", "The crystal lies 20 meV per atom above another structure of this formula, one from OQMD in space group C2/m."]}, "run_times": {"this_property": ["r²SCAN relaxation in a fixed cell for the elastic constants, 2 runs (10 atoms, 5×5×5 k-mesh, 5 steps): 37 to 40 s each on 4 vCPUs (AMD EPYC)."]}}